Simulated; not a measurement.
{"formula": "NiIr5", "space_group": "Pmmn", "property": "plasma frequency and Fermi velocity", "method": {"name": "r²SCAN", "program": "The DFT code and BoltzTraP2 26.3.1", "known_error": "In our tests on 28 metals, its plasma frequencies missed the measured ones by 13% in the median and were mostly too high, most of all in the magnets Fe and FeSn, at 1.7 and 2.6 times the measured."}, "notes": ["The sums over the Fermi surface are at 300 K, without spin–orbit coupling. The plasma frequency is Drude's, unscreened. All electrons are taken to have one mean free path λ, which isn't calculated. Correlations that make electrons heavier are left out.", "These are the figures of the magnetic order that is given, and can change much with that order."], "caution": "Some of these results are doubtful; see the notes after them.", "structure": {"origin_choice": 2, "cell": {"a": 3.79, "b": 8.051, "c": 5.383}, "sites": [["Ni", "2a", 0.25, 0.25, 0.1274], ["Ir", "2a", 0.25, 0.25, 0.622], ["Ir", "4e", 0.25, 0.5814, 0.6261], ["Ir", "4e", 0.25, 0.5849, 0.1213]], "relaxed_in": "r²SCAN", "starting_structure": "a calculated one from the Alexandria database"}, "values": {"plasma_frequency_eV": 4.28, "rms_fermi_velocity_1e5_m_per_s": 2.88, "resistivity_times_mean_free_path_1e-16_ohm_m2": 8.61, "lowest_plasma_frequency_eV": 4.06, "highest_plasma_frequency_eV": 4.43, "resistivity_times_mean_free_path_along_best_axis_1e-16_ohm_m2": 7.76, "resistivity_times_mean_free_path_along_worst_axis_1e-16_ohm_m2": 9.36}, "ground_state": {"method": "r²SCAN", "program": "dft", "energy_above_hull_meV_per_atom": 38, "magnetic_order": "antiferromagnetic", "kind_of_order_is_decided_in_this_method": false}, "notes_on_the_results": {"notes": ["The plasma frequency is 4.43 eV along a, 4.35 along c and 4.06 along b, with a root mean square of 4.28. On their own k-mesh, these sums have 1.16 states per eV and atom at the Fermi level.", "The resistivity times λ is 7.76 × 10⁻¹⁶ Ω m² along a, 8.86 along c and 9.36 along b, with a harmonic mean of 8.61.", "A check of the slopes at some points suggests that the interpolation makes the plasma frequency about 3% too low.", "The remaining notes are on the crystal's structure and ground state.", "The magnetic order is undecided, since the lowest states are too close to rank with confidence. DFT often gives a metal weak moments that the real one lacks, so this one's may not be real."]}, "run_times": {"this_property": ["r²SCAN single point with band energies, 99 runs (24 atoms, 336 k-points, spin-polarised): from 57 s (bands at 50 k-points) to 3.7 min (bands at 231 k-points) on 16 vCPUs (AMD EPYC), summing to 3.1 h.", "BoltzTraP2, band interpolation and Boltzmann transport, 5 runs (24 atoms, 48 bands): from 6 s (50 irreducible k-points) to 43 s (1,950 irreducible k-points) on 4 vCPUs (AMD EPYC), summing to 85 s.", "BoltzTraP2, band interpolation and Boltzmann transport, 2 runs (24 atoms, 48 bands): 4.3 min (5,292 irreducible k-points) and 16 min (10,875 irreducible k-points) on 32 vCPUs (AMD EPYC).", "Together these used 60 vCPU-hours."]}}